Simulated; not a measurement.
{"material": "amorphous Al₄₄Y₂₃Hf₁₉Ti₁₄ oxide", "family": "amorphous high-κ oxides", "design": {"base": "Al", "second": "Hf", "second_percent": 19, "third": "Y", "third_percent": 23, "fourth": "Ti", "fourth_percent": 14, "nitrogen": 0}, "nominal_atomic_percent": {"Al": 16.51, "Hf": 7.13, "O": 62.48, "Ti": 5.25, "Y": 8.63}, "method": "One cell of this glass, which learned potentials quenched from the melt and DFT then relaxed. One cell's values scatter about the glass's. Springs kept the hot anions from pairing. So fast a quench leaves more disorder than a real glass has, and the composition may really crystallise or unmix. VASP then calculated the cells in r²SCAN+rVV10 at one k-point, without spin. A learned potential proposes how the ions follow a strain or a field, and directions in which it slides are pinned. That can leave one cell's modulus a fifth too high. The moduli are Voigt's averages, an upper bound. Neighbours are counted within 1.32 times the cation's usual distance to its three nearest anions, and their means are over the cations. The mean bond length averages each kind of bond's median. The formation energy is from the elements' crystals and molecules, with no correction. The electrons' responses are plain r²SCAN's. The spectrum is of independent electrons on a finer mesh, with the empty bands raised by HSE06's shift. Tauc's line is fitted where α is 30,000 to 200,000 per cm, and no gap is given where it ends well below the cells' lowest transitions. The index is at 633 nm, from ε∞ in a finite field, with that spectrum's dispersion.", "check_against_measurements": {"summary": "Against measurements on dense films and bulk glasses of oxides and oxynitrides, this method's mean error, and its root-mean-square error in a change, were: density 1% low and 5% (45 cases); Young's modulus 18% low and 21% (29 cases); index 1% high and 3% (34 cases); dielectric constant κ 3% low and 37% (76 cases); Tauc gap 13% low and 23% (31 cases, and 1 with no value). Over amorphous materials of all sorts, they were 1% high and 2% for 50 bond lengths, and 1% high and 13% for 53 coordination numbers. No formation energy or thermal conductivity was compared.", "properties": {"density": {"bar": "met", "least_change_taken_as_resolved": "12%"}, "Young's modulus": {"bar": "missed, with an error in a change of 21% (23% among films), against a bar of 11% and 64% for predicting no change", "least_change_taken_as_resolved": "26%"}, "refractive index": {"bar": "missed, with an error in a change of 4.1% among films, against a bar of 3.5% and 19% for predicting no change", "least_change_taken_as_resolved": "7%"}, "dielectric constant κ": {"bar": "missed, with an error in a change of 37% (45% among films), against a bar of 15% and 90% for predicting no change", "least_change_taken_as_resolved": "57%"}, "Tauc gap": {"bar": "missed, with an error in a change of 23%, against a bar of 9% and 39% for predicting no change", "least_change_taken_as_resolved": "26%"}, "mean bond length": {"bar": "missed, with an error in a change of 2.7% among films, against a bar of 2% and 22% for predicting no change", "least_change_taken_as_resolved": "4%"}, "mean coordination number": {"bar": "missed, with an error in a change of 13% (15% among films), against a bar of 10% and 69% for predicting no change", "least_change_taken_as_resolved": "17%"}}}, "atoms_in_the_cell": {"Al": 17, "Hf": 7, "O": 63, "Ti": 5, "Y": 9}, "density_g_per_cm3": 5.085, "youngs_modulus_gpa": 145.915, "mean_coordination": 5.605, "mean_bond_length_angstrom": 2.04, "formation_energy_ev_per_atom": -3.518, "static_dielectric_constant": 13.3, "refractive_index": 1.918, "tauc_gap_ev": 4.658, "bulk_modulus_gpa": 129.87, "shear_modulus_gpa": 55.576, "electronic_dielectric_constant": 3.578, "hse06_gap_between_levels_at_gamma_ev": 4.684, "failures": [], "structure_from_the_learned_potential": {"cubic_cell_side_angstrom": 10.721, "positions_angstrom": {"Al": [[4.525, 0.365, 7.73], [3.765, 9.371, 5.1], [5.803, 2.535, 5.981], [0.434, 5.691, 2.293], [0.22, 8.869, 1.486], [5.568, 5.804, 5.37], [8.242, 4.184, 6.112], [7.141, 8.327, 5.548], [10.564, 6.306, 7.733], [9.687, 6.316, 5.078], [0.933, 4.391, 10.087], [3.867, 5.029, 2.569], [7.8, 9.961, 0.38], [3.47, 4.232, 5.861], [1.978, 2.441, 7.693], [4.223, 1.611, 3.958], [8.752, 4.399, 9.196]], "Hf": [[10.3, 9.016, 4.762], [2.557, 10.398, 9.81], [6.309, 2.548, 1.354], [1.238, 8.674, 7.533], [5.592, 7.969, 2.588], [7.211, 0.21, 3.569], [10.399, 1.398, 9.803]], "O": [[0.003, 7.487, 6.22], [2.224, 8.716, 5.775], [1.677, 6.507, 7.659], [6.383, 4.196, 5.837], [4.829, 3.846, 1.73], [7.032, 6.887, 1.448], [10.261, 7.854, 8.671], [7.538, 4.047, 1.974], [7.386, 9.294, 7.002], [5.167, 1.101, 2.377], [4.196, 5.027, 4.309], [5.775, 1.568, 7.444], [9.325, 1.188, 7.689], [7.769, 5.699, 9.773], [9.341, 5.987, 2.042], [4.67, 10.223, 9.32], [0.889, 2.208, 6.277], [0.54, 9.498, 3.099], [6.299, 7.06, 6.407], [4.58, 9.704, 6.659], [0.692, 10.479, 8.966], [2.912, 0.985, 8.082], [4.485, 6.423, 1.592], [7.438, 8.726, 9.792], [3.069, 3.853, 7.659], [10.356, 5.209, 9.152], [2.41, 5.348, 9.986], [2.696, 2.5, 3.334], [0.377, 4.35, 0.978], [8.657, 7.816, 4.769], [6.245, 3.307, 10.234], [8.899, 10.591, 4.653], [7.957, 1.473, 2.204], [6.29, 9.206, 4.267], [4.077, 2.599, 5.542], [9.093, 2.947, 10.195], [3.984, 7.992, 3.974], [1.827, 4.549, 5.377], [7.99, 3.664, 7.828], [10.658, 10.029, 6.463], [1.066, 2.821, 9.18], [0.186, 1.574, 3.836], [8.714, 0.283, 9.955], [8.788, 2.59, 5.469], [3.348, 0.776, 0.612], [0.154, 4.16, 3.434], [0.266, 1.341, 0.941], [9.294, 9.133, 1.014], [4.363, 8.924, 1.092], [2.252, 5.767, 2.533], [6.053, 1.48, 4.61], [6.306, 6.453, 3.836], [8.493, 5.115, 4.47], [4.047, 5.839, 6.516], [4.654, 6.493, 9.19], [6.716, 9.691, 1.843], [3.388, 0.064, 4.133], [6.453, 0.742, 0.082], [1.672, 9.539, 0.755], [9.536, 5.387, 6.619], [0.23, 6.814, 3.886], [2.587, 8.53, 9.074], [0.559, 7.188, 1.048]], "Ti": [[3.212, 5.669, 8.287], [1.213, 3.055, 4.371], [7.764, 5.637, 2.823], [4.969, 10.635, 0.829], [9.909, 1.302, 5.916]], "Y": [[1.778, 0.556, 2.453], [5.861, 5.415, 0.067], [9.019, 7.099, 0.089], [9.037, 9.656, 8.226], [9.728, 2.876, 2.043], [2.735, 7.317, 0.505], [7.321, 1.882, 8.958], [5.765, 8.32, 8.26], [2.299, 6.661, 4.725]]}}, "structure_relaxed_by_dft": {"cubic_cell_side_angstrom": 10.704, "positions_angstrom": {"Al": [[4.511, 0.357, 7.708], [3.716, 9.361, 5.089], [5.802, 2.526, 5.971], [0.427, 5.684, 2.293], [0.224, 8.86, 1.484], [5.566, 5.8, 5.363], [8.228, 4.169, 6.098], [7.13, 8.329, 5.54], [10.543, 6.298, 7.722], [9.66, 6.306, 5.076], [0.933, 4.385, 10.069], [3.852, 5.009, 2.567], [7.791, 9.952, 0.386], [3.475, 4.228, 5.855], [1.982, 2.446, 7.684], [4.219, 1.616, 3.95], [8.734, 4.389, 9.175]], "Hf": [[10.31, 8.992, 4.76], [2.56, 10.369, 9.794], [6.297, 2.538, 1.354], [1.224, 8.668, 7.532], [5.587, 7.959, 2.582], [7.207, 0.206, 3.563], [10.38, 1.398, 9.772]], "O": [[10.665, 7.483, 6.241], [2.159, 8.708, 5.728], [1.668, 6.502, 7.637], [6.368, 4.193, 5.832], [4.812, 3.83, 1.724], [7.019, 6.877, 1.441], [10.247, 7.84, 8.678], [7.525, 4.037, 1.968], [7.358, 9.308, 6.989], [5.16, 1.085, 2.379], [4.195, 5.023, 4.303], [5.772, 1.542, 7.42], [9.332, 1.194, 7.692], [7.747, 5.689, 9.745], [9.322, 5.974, 2.04], [4.676, 10.215, 9.306], [0.896, 2.204, 6.275], [0.552, 9.49, 3.088], [6.301, 7.05, 6.401], [4.532, 9.67, 6.647], [0.699, 10.452, 8.953], [2.907, 0.988, 8.074], [4.482, 6.402, 1.598], [7.424, 8.715, 9.78], [3.073, 3.858, 7.647], [10.338, 5.202, 9.14], [2.411, 5.341, 9.964], [2.698, 2.517, 3.322], [0.379, 4.35, 0.976], [8.642, 7.812, 4.765], [6.241, 3.295, 10.218], [8.895, 10.563, 4.64], [7.951, 1.461, 2.193], [6.281, 9.198, 4.258], [4.072, 2.592, 5.537], [9.078, 2.946, 10.184], [3.973, 7.988, 3.967], [1.83, 4.537, 5.368], [7.975, 3.644, 7.81], [10.64, 10.022, 6.463], [1.063, 2.824, 9.161], [0.203, 1.558, 3.843], [8.708, 0.277, 9.941], [8.769, 2.573, 5.458], [3.356, 0.782, 0.606], [0.144, 4.153, 3.434], [0.274, 1.335, 0.932], [9.279, 9.123, 1.021], [4.354, 8.906, 1.088], [2.246, 5.763, 2.526], [6.052, 1.491, 4.588], [6.297, 6.453, 3.833], [8.469, 5.104, 4.469], [4.038, 5.85, 6.503], [4.647, 6.491, 9.182], [6.713, 9.671, 1.839], [3.373, 0.08, 4.133], [6.458, 0.743, 0.091], [1.679, 9.514, 0.746], [9.525, 5.361, 6.613], [0.227, 6.804, 3.893], [2.608, 8.509, 9.047], [0.553, 7.175, 1.051]], "Ti": [[3.21, 5.68, 8.272], [1.212, 3.053, 4.365], [7.746, 5.63, 2.814], [4.96, 10.613, 0.811], [9.906, 1.291, 5.907]], "Y": [[1.785, 0.562, 2.438], [5.846, 5.394, 0.064], [8.996, 7.092, 0.087], [9.018, 9.634, 8.217], [9.713, 2.869, 2.029], [2.73, 7.294, 0.514], [7.306, 1.867, 8.943], [5.755, 8.298, 8.255], [2.308, 6.643, 4.717]]}}, "run_times": ["melt and quench on the learned potential PET-MAD-S 1.6 (with VASP's single points, to correct its pressure), 6 runs (99 to 104 atoms): 4,657 to 6,939 s each on 4 vCPUs (AMD EPYC).", "r²SCAN+rVV10 relaxation in VASP, 6 runs (99 to 104 atoms): 278 to 752 s each on 16 vCPUs (AMD EPYC).", "r²SCAN response to a field in VASP, 4 runs (99 to 104 atoms): 828 to 2,188 s each on 16 vCPUs (AMD EPYC, Intel Xeon).", "r²SCAN+rVV10 force constants in VASP, 4 runs (99 to 104 atoms): 755 to 1,021 s each on 16 vCPUs (AMD EPYC, Intel Xeon).", "r²SCAN+rVV10 elastic constants in VASP, 6 runs (99 to 104 atoms): 780 to 1,840 s each on 16 vCPUs (AMD EPYC, Intel Xeon).", "HSE06 levels in VASP, 4 runs (99 to 104 atoms): 173 to 310 s each on 16 vCPUs (Intel Xeon).", "r²SCAN optical spectrum in VASP, 4 runs (99 to 104 atoms): 532 to 766 s each on 16 vCPUs (AMD EPYC)."]}